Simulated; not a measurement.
{"formula": "Au", "space_group": "Fm-3m", "property": "sound speeds, the Debye temperature, and rough estimates of the thermal conductivity", "method": {"name": "Christoffel's equation for sound, starting from the crystal as relaxed in optB86b-vdW", "program": "VASP 6.6.1", "run_in": "optB86b-vdW", "by_quantity": ["Debye temperature, longitudinal speed of sound, transverse speed of sound: optB86b-vdW, from the elastic constants"], "in_general": "The elastic constants, from strained cells in the ground state's own method, give the speeds and the Debye temperature. Cahill's model gives the conductivity of a glass, and Slack's formula a rough one for the crystal, with no scattering calculated and the anharmonicity guessed from Poisson's ratio. In our test on 51 measured crystals, with r²SCAN's elastic constants, Slack's was typically off by a factor of 2.6, either way. The ground state's own program gives the stresses. Our own scripts fit the elastic constants to them, and apply the published formulas."}, "values": {"longitudinal_sound_speed_of_a_polycrystal_in_km/s": 3.15, "shear_sound_speed_of_a_polycrystal_in_km/s": 1.06, "Debye_mean_of_the_sound_speeds_in_km/s": 1.2, "highest_sound_speed_in_any_direction_in_km/s": 3.26, "lowest_sound_speed_in_any_direction_in_km/s": 0.79, "acoustic_impedance_of_a_polycrystal_in_MRayl": 58.8, "Debye_temperature_from_the_elastic_constants_in_K": 137, "least_lattice_thermal_conductivity_at_300_K_by_Cahill's_model_in_W/(m_K)": 0.42, "lattice_thermal_conductivity_at_300_K_by_Slack's_formula_in_W/(m_K)": null}, "structure": {"cell": {"a": 4.121}, "sites": [["Au", "4a", 0, 0, 0]], "relaxed_in": "optB86b-vdW", "starting_structure": "a measured one from the Crystallography Open Database"}, "notes_on_the_results": {"notes": ["Sound, from the elastic constants by VASP's optB86b-vdW: in a polycrystal 3.15 km/s lengthwise and 1.06 in shear, from a bulk modulus of 157 GPa, a shear modulus of 21.1 GPa and a density of 18.69 g/cm³. Its acoustic impedance is 58.8 MRayl.", "The three waves' speeds in km/s are 3.04, 1.29 and 1.29 along a. Over all directions they range from 0.79 to 3.26.", "Debye temperature: 137 K, from a mean speed of 1.20 km/s, which is over the single crystal's directions and weights the slowest waves most.", "Cahill's model gives 0.42 W/(m K) at 300 K for the conductivity that its lattice would have as a glass, which is roughly the least that it could have.", "In optB86b-vdW it is a metal, whose electrons carry and scatter heat, so Slack's estimate is left out."]}, "run_times": {"this_calculation": ["The learned potential PET-OMat, finite-difference Hessian to precondition DFT's relaxation, 2 runs (1 atom): 1 s each on 4 vCPUs (AMD EPYC).", "VASP, optB86b-vdW relaxation in a fixed cell for the elastic constants, 2 runs (1 atom, 28×28×28 k-mesh, 1 step): 2.0 min each on 16 vCPUs (AMD EPYC).", "Together these used 65 vCPU-minutes."]}}